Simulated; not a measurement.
{"material": "amorphous Si₄₁H₃₃C₂₆ at 2.101 g/cm³", "family": "covalent amorphous films", "design": {"base": "Si", "second": "C", "second_percent": 26, "third": "H", "third_percent": 33, "fourth": null, "fourth_percent": 0, "packing": 93}, "nominal_atomic_percent": {"C": 26.0, "H": 33.0, "Si": 41.0}, "method": "One cell of this glass, which learned potentials quenched from the melt and DFT then relaxed. One cell's values scatter about the glass's. Springs hindered gas molecules from forming while it was hot, and where there is Si they also hinder any O from bonding to C or H. The density is an input. So fast a quench leaves far more dangling bonds than a real film has, and the composition may really crystallise or unmix. VASP then calculated the cells in r²SCAN+rVV10 at one k-point, without spin. A cell counts as relaxed if no force is over 0.15 eV/Å. A learned potential proposes how the ions follow a strain or a field, and directions in which it slides are pinned. That can leave one cell's modulus a fifth too high. The moduli are Voigt's averages, an upper bound. Neighbours are counted within 0.4 Å of the sum of their covalent radii but not across four-membered rings, and their means are over the atoms other than hydrogen. The mean bond length averages each kind of bond's median, and leaves out bonds to hydrogen. The formation energy is from the elements' crystals and molecules, whose runs had their own cutoff and k-meshes, with no correction. The electrons' responses are plain r²SCAN's. The spectrum is of independent electrons on a finer mesh, with the empty bands raised by HSE06's shift. The index is at 633 nm, from ε∞ in a finite field, with that spectrum's dispersion. A defect's absorption can pull a cell's index below √ε∞.", "check_against_measurements": {"summary": "Against measurements on deposited films, at their measured densities, this method's mean error, and its root-mean-square error in a change, were: Young's modulus 15% high and 31% (9 cases, and 4 with no value); index 31% high and 76% (10 cases, and 7 with no value); dielectric constant κ 4% low and 23% (13 cases, and 1 with no value). Over amorphous materials of all sorts, they were 1% high and 2% for 50 bond lengths, and 1% high and 13% for 53 coordination numbers. The index did no better than predicting no change. No formation energy or thermal conductivity was compared.", "properties": {"Young's modulus": {"bar": "missed, with an error in a change of 31%, against a bar of 22% and 143% for predicting no change", "least_change_taken_as_resolved": "37%"}, "dielectric constant κ": {"bar": "missed, with an error in a change of 23%, against a bar of 15% and 40% for predicting no change", "least_change_taken_as_resolved": "27%"}, "mean bond length": {"bar": "missed, with an error in a change of 2.7% among films, against a bar of 2% and 22% for predicting no change", "least_change_taken_as_resolved": "4%"}, "mean coordination number": {"bar": "missed, with an error in a change of 13% (15% among films), against a bar of 10% and 69% for predicting no change", "least_change_taken_as_resolved": "17%"}}, "failed": {"refractive index": "an error in a change of 76%, against a bar of 3.5% and 18% for predicting no change"}}, "caution": "Some of these results are doubtful; see the notes after them.", "atoms_in_the_cell": {"C": 33, "H": 42, "Si": 53}, "density_g_per_cm3": 2.101, "youngs_modulus_gpa": 101.154, "mean_coordination": 3.942, "mean_bond_length_angstrom": 1.959, "formation_energy_ev_per_atom": 0.108, "pressure_gpa": -0.197, "bulk_modulus_gpa": 65.475, "shear_modulus_gpa": 40.705, "failures": [], "structure_from_the_learned_potential": {"cubic_cell_side_angstrom": 11.506, "positions_angstrom": {"C": [[9.349, 4.259, 3.857], [2.233, 7.231, 2.192], [2.029, 1.953, 7.919], [0.179, 10.202, 3.932], [2.553, 3.267, 5.16], [11.379, 3.676, 6.261], [1.643, 5.176, 8.259], [4.939, 3.932, 3.105], [1.605, 6.28, 5.276], [0.33, 8.707, 6.648], [8.827, 2.007, 6.039], [2.38, 0.349, 5.062], [2.632, 10.536, 2.231], [11.26, 0.327, 6.691], [10.91, 7.155, 3.491], [4.416, 9.263, 9.758], [3.194, 7.728, 7.584], [1.276, 9.067, 11.424], [3.091, 0.488, 11.013], [0.385, 0.3, 9.876], [5.199, 1.024, 1.499], [0.737, 4.502, 3.047], [11.387, 1.806, 3.971], [3.136, 6.657, 10.523], [2.526, 1.997, 2.379], [10.051, 6.638, 6.274], [8.07, 4.798, 6.459], [5.767, 0.02, 10.389], [3.343, 8.878, 4.55], [5.13, 1.485, 4.262], [2.449, 10.757, 7.943], [0.22, 0.367, 1.095], [4.161, 5.306, 6.311]], "H": [[0.073, 6.179, 0.954], [6.115, 6.342, 2.754], [10.595, 9.964, 8.513], [7.807, 1.975, 2.056], [11.449, 3.225, 8.993], [7.515, 6.107, 11.336], [11.273, 2.899, 11.028], [5.5, 6.88, 8.976], [7.516, 5.042, 9.085], [4.011, 6.315, 3.957], [6.495, 0.753, 6.442], [7.32, 11.215, 2.715], [9.527, 8.316, 8.45], [9.451, 5.846, 1.678], [1.118, 3.494, 0.559], [9.601, 0.08, 2.787], [2.835, 3.843, 10.43], [10.104, 4.965, 8.277], [8.342, 10.997, 6.994], [7.544, 3.699, 0.161], [7.455, 7.324, 5.157], [7.828, 11.236, 4.663], [9.619, 9.836, 5.659], [10.408, 2.934, 1.668], [5.458, 7.972, 6.007], [10.254, 10.014, 11.073], [4.381, 8.055, 0.918], [4.899, 2.749, 10.784], [9.619, 3.079, 8.389], [5.906, 10.03, 4.702], [10.577, 9.141, 1.616], [9.155, 9.247, 3.476], [7.748, 9.802, 11.264], [2.94, 4.55, 1.378], [9.639, 1.477, 10.676], [7.667, 7.275, 7.489], [5.797, 8.119, 3.321], [3.466, 9.641, 9.347], [6.974, 9.802, 8.601], [11.055, 5.436, 10.165], [8.162, 6.758, 3.392], [5.715, 4.754, 10.502]], "Si": [[6.057, 3.021, 4.395], [7.051, 4.243, 7.916], [11.055, 10.176, 5.759], [5.656, 10.417, 8.922], [1.143, 4.471, 4.935], [4.149, 8.63, 6.268], [4.162, 0.782, 5.566], [9.98, 4.866, 6.785], [1.602, 0.456, 6.789], [11.506, 7.222, 5.308], [7.43, 11.255, 11.1], [4.24, 10.729, 7.199], [0.589, 6.272, 2.339], [8.784, 0.715, 9.481], [2.132, 0.563, 9.337], [11.213, 1.444, 11.161], [5.05, 9.328, 3.72], [4.196, 7.545, 9.229], [10.722, 11.427, 8.478], [5.358, 5.345, 1.961], [7.049, 0.747, 1.697], [7.857, 0.435, 5.953], [10.707, 3.369, 3.075], [1.577, 7.836, 10.146], [1.782, 8.945, 7.907], [0.278, 6.225, 9.134], [4.698, 4.377, 7.794], [4.378, 2.14, 2.728], [10.548, 8.917, 3.081], [8.179, 6.646, 6.245], [3.642, 6.735, 0.894], [2.116, 10.316, 4.034], [1.855, 3.647, 1.821], [0.149, 10.47, 11.245], [4.519, 10.708, 1.922], [2.053, 8.937, 1.466], [4.102, 4.235, 4.844], [2.801, 7.171, 4.0], [10.627, 7.659, 7.699], [9.376, 5.958, 3.168], [0.878, 3.473, 7.878], [4.378, 10.433, 11.146], [8.396, 2.38, 7.911], [3.41, 2.597, 6.857], [8.219, 3.575, 5.072], [2.11, 0.548, 1.22], [1.809, 1.853, 4.123], [4.764, 1.338, 11.194], [2.611, 6.116, 6.855], [11.066, 0.262, 2.93], [3.026, 5.017, 9.54], [10.689, 1.918, 5.746], [6.684, 4.909, 0.1]]}}, "structure_relaxed_by_dft": {"cubic_cell_side_angstrom": 11.506, "positions_angstrom": {"C": [[9.381, 4.276, 3.867], [2.232, 7.211, 2.171], [2.004, 1.936, 7.92], [0.149, 10.188, 3.923], [2.539, 3.259, 5.141], [11.37, 3.667, 6.265], [1.673, 5.164, 8.229], [4.939, 3.96, 3.077], [1.609, 6.27, 5.271], [0.346, 8.692, 6.644], [8.814, 2.023, 6.05], [2.359, 0.329, 5.06], [2.601, 10.522, 2.243], [11.24, 0.311, 6.686], [10.908, 7.15, 3.484], [4.441, 9.282, 9.772], [3.236, 7.714, 7.589], [1.312, 9.084, 11.404], [3.078, 0.493, 11.037], [0.385, 0.308, 9.87], [5.18, 0.998, 1.568], [0.735, 4.493, 3.036], [11.369, 1.8, 3.962], [3.178, 6.641, 10.489], [2.51, 1.977, 2.383], [10.05, 6.631, 6.281], [8.038, 4.82, 6.449], [5.757, 0.077, 10.416], [3.363, 8.833, 4.55], [5.085, 1.666, 4.385], [2.455, 10.74, 7.951], [0.191, 0.369, 1.084], [4.253, 5.346, 6.216]], "H": [[0.042, 6.159, 0.942], [6.144, 6.341, 2.685], [10.63, 9.934, 8.519], [7.764, 2.043, 2.054], [11.434, 3.248, 8.992], [7.472, 6.143, 11.259], [11.234, 2.919, 11.055], [5.58, 6.929, 8.968], [7.529, 5.049, 9.072], [3.927, 6.16, 3.89], [6.498, 0.71, 6.489], [7.352, 11.278, 2.779], [9.561, 8.323, 8.456], [9.391, 5.886, 1.673], [1.136, 3.477, 0.542], [9.575, 0.073, 2.788], [2.867, 3.817, 10.389], [10.051, 4.91, 8.271], [8.408, 11.016, 7.036], [7.586, 3.73, 0.072], [7.466, 7.391, 5.176], [7.842, 11.201, 4.706], [9.603, 9.771, 5.682], [10.387, 2.927, 1.658], [5.534, 8.009, 5.999], [10.267, 10.001, 11.065], [4.422, 8.045, 0.929], [4.874, 2.801, 10.941], [9.63, 3.054, 8.488], [5.849, 10.09, 4.693], [10.459, 9.154, 1.609], [9.12, 9.219, 3.542], [7.734, 9.833, 11.266], [2.985, 4.518, 1.401], [9.611, 1.493, 10.712], [7.694, 7.293, 7.521], [5.832, 8.115, 3.344], [3.482, 9.648, 9.367], [6.97, 9.872, 8.627], [11.052, 5.351, 10.113], [8.141, 6.747, 3.458], [5.717, 4.721, 10.427]], "Si": [[6.153, 3.065, 4.25], [7.043, 4.245, 7.918], [11.037, 10.148, 5.759], [5.642, 10.474, 8.934], [1.12, 4.463, 4.945], [4.2, 8.593, 6.273], [4.134, 0.781, 5.606], [9.97, 4.863, 6.787], [1.59, 0.436, 6.797], [11.506, 7.211, 5.309], [7.425, 11.29, 11.127], [4.244, 10.704, 7.189], [0.578, 6.264, 2.323], [8.805, 0.702, 9.478], [2.141, 0.562, 9.337], [11.208, 1.457, 11.142], [5.047, 9.31, 3.717], [4.253, 7.552, 9.229], [10.735, 11.397, 8.472], [5.365, 5.354, 1.9], [7.047, 0.774, 1.732], [7.867, 0.426, 5.987], [10.708, 3.367, 3.061], [1.576, 7.801, 10.134], [1.805, 8.915, 7.926], [0.305, 6.194, 9.146], [4.695, 4.344, 7.708], [4.345, 2.152, 2.758], [10.497, 8.906, 3.073], [8.172, 6.673, 6.254], [3.662, 6.74, 0.86], [2.092, 10.288, 4.045], [1.861, 3.636, 1.818], [0.166, 10.474, 11.232], [4.485, 10.678, 1.919], [2.006, 8.923, 1.478], [4.009, 4.318, 4.746], [2.786, 7.133, 3.983], [10.648, 7.636, 7.709], [9.36, 5.972, 3.168], [0.881, 3.475, 7.881], [4.362, 10.45, 11.154], [8.41, 2.4, 7.931], [3.389, 2.567, 6.85], [8.242, 3.614, 5.08], [2.085, 0.537, 1.224], [1.784, 1.832, 4.121], [4.739, 1.359, 11.252], [2.685, 6.108, 6.819], [11.046, 0.252, 2.93], [3.069, 4.991, 9.495], [10.679, 1.918, 5.744], [6.682, 4.915, 0.03]]}}, "notes_on_the_results": {"known_limit": "A later test found that the cells of amorphous Si₄₁H₃₃C₂₆ at 2.101 g/cm³ (a packing of 93) have partly unmixed. On average, H is 55% of the atoms in a cell's richer half and 14% in the other, where a random mix would give about 40% and 26%. The means over the cells may therefore depend on their size, and needn't be a uniform film's. "}, "run_times": ["melt and quenches on learned NEPs in LAMMPS, and an anneal on PET-MAD-S 1.6, 6 runs (127 to 132 atoms): 4,074 to 4,403 s each on 4 vCPUs (Intel Xeon).", "r²SCAN+rVV10 relaxation in VASP, 5 runs (127 to 132 atoms): 342 to 571 s each on 16 vCPUs (AMD EPYC, Intel Xeon).", "r²SCAN response to a field in VASP, 3 runs (127 to 129 atoms): 659 to 1,112 s each on 16 vCPUs (AMD EPYC, Intel Xeon).", "r²SCAN+rVV10 force constants in VASP, 3 runs (127 to 129 atoms): 350 to 382 s each on 16 vCPUs (AMD EPYC, Intel Xeon).", "r²SCAN+rVV10 elastic constants in VASP, 5 runs (127 to 132 atoms): 723 to 1,223 s each on 16 vCPUs (AMD EPYC).", "HSE06 levels in VASP, 3 runs (127 to 129 atoms): 106 to 156 s each on 16 vCPUs (AMD EPYC, Intel Xeon).", "r²SCAN optical spectrum in VASP, 3 runs (127 to 129 atoms): 291 to 467 s each on 16 vCPUs (AMD EPYC, Intel Xeon)."]}